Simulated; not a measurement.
{"formula": "EuZnAsF", "space_group": "P4/nmm", "property": "Bader charges", "method": {"name": "r²SCAN, with Bader's analysis of the density", "program": "our DFT code", "known_error": "In our tests on over 100 crystals, our DFT code's and VASP's mean charges of an element differed by 0.01 e in the median, and by about 0.3 e at most, in perchlorates, where our DFT code's match a calculation with all the electrons."}, "notes": ["A Bader charge is not an oxidation state: in a salt it's usually smaller, and in an alloy it also counts how the atoms share the space.", "Our own script averages the atoms' charges, and gives any maximum of the density on a bond between two like atoms of a non-metal or metalloid to those atoms.", "The remaining notes are on the crystal's structure and ground state.", "r²SCAN can make the volume of a compound of divalent Eu 5% too small.", "r²SCAN puts europium's filled 4f states too high, so the real gap may be much wider than r²SCAN's.", "r²SCAN can choose the wrong magnetic order, or give one to a crystal that really has none."], "caution": "The crystal's structure or ground state is in some doubt; see the notes after the results.", "values": {"mean_charges_e": {"Eu": 1.58, "Zn": 0.49, "As": -1.22, "F": -0.85}, "mean_basin_volumes_Å3": {"Eu": 18.8, "Zn": 14.1, "As": 28.2, "F": 13.2}}, "structure": {"origin_choice": 2, "cell": {"a": 4.072, "c": 8.969}, "sites": [["Eu", "2c", 0.25, 0.25, 0.3402], ["Zn", "2a", 0.75, 0.25, 0], ["As", "2c", 0.25, 0.25, 0.8275], ["F", "2b", 0.75, 0.25, 0.5]], "relaxed_in": "r²SCAN", "starting_structure": "a calculated one from the Open Quantum Materials Database"}, "ground_state": {"method": "r²SCAN", "program": "our DFT code", "energy_above_hull_meV_per_atom": 0, "magnetic_order": "antiferromagnetic"}, "notes_on_the_results": {"notes": ["The remaining notes are on the crystal's structure and ground state.", "Going by its formulas, the lowest mixture of competing phases holds more trivalent Eu than the crystal does. r²SCAN binds that ion too weakly, and so puts the crystal too low against that mixture."]}, "run_times": {"this_property": ["Our DFT code, r²SCAN single point with Bader charges (16 atoms, 288 k-points, spin-polarised): 69 s on 16 vCPUs (AMD EPYC)."]}}